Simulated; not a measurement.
{"film": "amorphous Al₂SiO₅", "gas": "He", "method": "Plane-wave PAW DFT in VASP 6.6.1, at Γ, in fixed periodic cells with one neutral molecule or atom of the gas. The learned potential PET-MAD-S 1.6, with D3, proposed the sites and paths, and chose the optimiser's steps. Any structure here was then relaxed on r²SCAN+rVV10's own forces, with a cutoff of 400 eV and VASP's standard PAW datasets for most non-metals. Those settings also gave the vibrations, and leave multiple bonds such as N₂'s about 1% too long. Energies are single points at those structures, with more accurate datasets and a cutoff of 600 eV, in r²SCAN+rVV10, rev-vdW-DF2, PBE0-D3(BJ) and r²SCAN. The last lacks long-range dispersion, and any of them may prefer another site or path than the first's. Spin is assumed to be absent. Energies have no zero-point or thermal term, unless they say so.", "cells": "The film is modelled by 6 periodic cells, with no surface, which were chosen from 8 for a low energy, a wide gap and few dangling bonds. First the learned potential PET-MAD-S 1.6 quenched them from the melt at a median of about 70 K/ps, with springs to keep hot anions from pairing. r²SCAN, in an earlier build of our DFT code, then aged each by keeping whichever of over 100 local disturbances lowered it, and r²SCAN+rVV10 relaxed it to zero stress. This case tried 5 of them, with their atoms relaxed again in VASP.", "check_against_measurements": "This case has no verdict of its own. r²SCAN+rVV10's medians, with zero-point energy, were compared with measurements by marks that were set beforehand. For He, Ne, H₂, O₂, Ar and N₂ in plain, melt-quenched amorphous SiO₂ they're 0.07 eV from silica glass's heats of solution on average, and five bind too strongly. That passes the mark of 0.1 eV, but is 64% of their mean size, so it shows little more than that they're small. SiO₂ of ordinary density that was built by bond switching does the same.", "known_errors": "These are in r²SCAN+rVV10, with percentages of the values' mean size. A case's cells scatter by 0.12 eV (33%) on average, as a standard deviation, so a median of five is itself rough. In cells of 22 films, nearly all of light elements, eight k-points, relaxing at the final settings, or single points in a second code (our DFT code) each moved the value by at most 0.006 eV (under 2%) on average, as did eight copies of the cell with one molecule, in the learned potential. A harder search from another seed found a site more than 0.05 eV lower in 1 of 30 cells, by 0.38 eV (57% of that one).", "film_alone": {"atoms_in_a_cell": {"Al": 28, "O": 70, "Si": 14}, "density_g_per_cm3": 2.81, "median_gap_at_Γ_eV": {"r²SCAN+rVV10": 4.51, "rev-vdW-DF2": 3.9, "PBE0-D3(BJ)": 6.47, "r²SCAN": 4.6}}, "definitions": "A cell's energy of solution is that of moving one molecule or atom from the vacuum to the lowest site found in that cell, and is negative where it binds. The gas has to stay whole, with no new covalent bond, though it may bind to a metal's ion, and H₂O, NH₃, HF and H₂ to any cation. The potential relaxed it from dozens of starts in each cell, and r²SCAN+rVV10 from the lowest few of those. A real film also has rare sites that cells so small lack, which could hold the first of a gas more tightly. The gas's vibrations are harmonic, with the film held. One whose force constant is negative or under 0.05 eV/Å² is listed as soft, and is raised to that wherever it's used. The film's strain energy is that of its atoms as they stand, with the gas taken away, minus the relaxed film's. Two of the film's atoms count as bonded up to 0.33 Å beyond their covalent radii's sum, but not a metal to a metal, Si or Ge, nor two cations that only share an edge. A bond is listed as broken or made only if their distance also changes by more than 0.5 Å.", "cells_with_a_value": 5, "median_energy_of_solution_eV": {"r²SCAN+rVV10": 0.02, "rev-vdW-DF2": 0.04, "PBE0-D3(BJ)": 0.02, "r²SCAN": 0.07}, "methods_with_dispersion_agree": {"on_the_sign": true, "spread_eV": 0.02}, "r²SCAN+rVV10's_median_with_the_gas's_zero-point_energy_eV": 0.05, "by_cell": {"cell 1": {"energy_above_the_free_gas_eV": {"r²SCAN+rVV10": 0.05, "rev-vdW-DF2": 0.07, "PBE0-D3(BJ)": 0.06, "r²SCAN": 0.11}, "r²SCAN+rVV10": {"zero-point_energy_above_the_free_gas's_eV": 0.04, "gas's_wavenumbers_per_cm": [150, 210, 290], "nearest_contacts_Å": "He···O 2.58, He···O 2.70, He···O 2.77, He···O 2.77, He···O 2.79, He···O 2.80", "gas's_Bader_charge": -0.02, "from_its_centre_to_the_untouched_film's_nearest_atom_Å": 2.55, "film's_largest_move_Å": "O 0.03", "film's_strain_energy_eV": 0.0, "film's_bonds_changed": "none", "film's_atoms_within_4_Å_of_that_centre": "O -0.37 -2.39 -0.90; O 1.58 1.86 1.16; O 1.57 -0.59 2.21; O 0.78 2.27 -1.38; O -0.79 1.27 2.35; O -0.09 -0.33 -2.78; O -2.76 0.45 0.44; Al -1.16 -1.56 -2.24; Si 2.07 2.11 -0.39; O 2.80 0.72 -0.86; Al -2.23 0.20 2.04; Al 0.04 1.42 -2.78; O -1.22 -1.16 2.79; Al 0.19 0.06 3.27; O -2.72 -1.03 -1.65; Al 0.06 2.77 1.88; Al 1.10 -3.30 -0.20; O 0.56 -2.99 1.70; Si 1.95 -2.18 1.98; O 2.61 -2.48 0.50; Si -3.57 0.23 -0.92; Al 2.64 0.92 2.42; O -1.35 2.36 -2.60; Al -0.72 3.53 -1.25; O -0.20 3.86 0.47"}}, "cell 2": {"energy_above_the_free_gas_eV": {"r²SCAN+rVV10": -0.01, "rev-vdW-DF2": 0.0, "PBE0-D3(BJ)": -0.01, "r²SCAN": 0.04}, "r²SCAN+rVV10": {"zero-point_energy_above_the_free_gas's_eV": 0.03, "gas's_wavenumbers_per_cm": [60, 120, 250], "nearest_contacts_Å": "He···O 2.65, He···O 2.76, He···Al 2.77, He···O 2.87, He···O 3.00, He···O 3.10", "gas's_Bader_charge": -0.02, "from_its_centre_to_the_untouched_film's_nearest_atom_Å": 2.63, "film's_largest_move_Å": "O 0.02", "film's_strain_energy_eV": 0.0, "film's_bonds_changed": "none", "film's_atoms_within_4_Å_of_that_centre": "O -2.57 0.13 0.62; O 2.49 -1.16 0.20; Al 2.69 0.53 0.33; O 2.14 1.71 -0.88; O -2.26 -1.80 -0.83; O 0.74 2.88 0.88; O -0.03 -2.17 -2.26; O 2.24 1.09 1.93; Si -3.03 -0.19 -0.95; Al 1.61 1.23 -2.53; O -0.05 1.51 -2.89; O 2.02 -0.43 -2.63; O -1.63 -2.24 2.07; O -2.37 -0.16 -2.54; O -1.34 3.01 -1.18; Si 1.21 2.30 2.36; Al -1.81 -3.01 0.45; Al -1.69 -1.86 -2.56; O -0.17 1.95 3.12; Si 1.10 -1.60 -3.21; O -0.37 -3.85 0.03; Al -0.55 3.84 0.11; Si -3.32 0.12 2.04"}}, "cell 3": {"energy_above_the_free_gas_eV": {"r²SCAN+rVV10": -0.04, "rev-vdW-DF2": -0.06, "PBE0-D3(BJ)": -0.05, "r²SCAN": 0.0}, "r²SCAN+rVV10": {"zero-point_energy_above_the_free_gas's_eV": 0.02, "gas's_wavenumbers_per_cm": [60, 90, 120], "nearest_contacts_Å": "He···O 2.97, He···O 2.99, He···O 3.04, He···O 3.12, He···O 3.30, He···Al 3.32", "gas's_Bader_charge": -0.01, "from_its_centre_to_the_untouched_film's_nearest_atom_Å": 2.96, "film's_largest_move_Å": "O 0.01", "film's_strain_energy_eV": 0.0, "film's_bonds_changed": "none", "film's_atoms_within_4_Å_of_that_centre": "O 2.36 0.12 1.79; O 0.84 -0.92 -2.72; O -2.53 1.42 -0.93; O -0.57 -2.68 -1.49; O -1.52 -2.75 1.03; Al 0.07 -3.32 0.12; O 3.07 1.56 -0.45; O -2.27 -0.97 -2.48; Si 0.90 -2.49 -2.33; O -2.07 -0.52 2.83; Al -3.24 -0.01 -1.45; O 1.79 -2.90 -1.01; Si 3.49 0.77 0.84; O 1.82 1.59 -2.88; Al 2.21 2.62 -1.54; O 0.99 3.55 -0.84; Si 2.05 0.06 -3.18; O -2.51 2.65 1.36; O -3.74 -1.09 -0.13; Al -1.65 -2.19 2.79; Al -2.73 1.09 2.64; Si -2.02 -2.52 -2.36"}}, "cell 4": {"energy_above_the_free_gas_eV": {"r²SCAN+rVV10": 0.02, "rev-vdW-DF2": 0.04, "PBE0-D3(BJ)": 0.02, "r²SCAN": 0.07}, "r²SCAN+rVV10": {"zero-point_energy_above_the_free_gas's_eV": 0.03, "gas's_wavenumbers_per_cm": [110, 190, 240], "nearest_contacts_Å": "He···O 2.64, He···O 2.66, He···O 2.78, He···O 2.78, He···Al 2.80, He···O 2.85", "gas's_Bader_charge": -0.02, "from_its_centre_to_the_untouched_film's_nearest_atom_Å": 2.62, "film's_largest_move_Å": "O 0.03", "film's_strain_energy_eV": 0.0, "film's_bonds_changed": "none", "film's_atoms_within_4_Å_of_that_centre": "O -0.97 1.54 -1.91; O 1.28 -1.69 -1.60; O -1.12 0.17 2.54; O 1.49 0.68 2.25; Al -0.12 1.61 2.29; O -2.62 -0.90 0.65; O 3.01 -0.45 0.12; Si 2.40 -1.86 -0.49; O 1.20 2.92 -1.20; Si -2.49 -0.55 2.21; O 0.63 3.02 1.40; Si -0.37 3.02 -1.57; O 1.88 -2.83 0.69; Al 3.18 0.51 1.61; Al -2.64 -2.59 0.20; Al 1.99 3.11 0.31; O -1.14 -3.46 0.67; O -2.45 -0.39 -2.77; Si -1.81 1.01 -3.18; O -1.72 2.76 2.18; Al 0.50 -3.67 1.34"}}, "cell 5": {"energy_above_the_free_gas_eV": {"r²SCAN+rVV10": 0.05, "rev-vdW-DF2": 0.06, "PBE0-D3(BJ)": 0.06, "r²SCAN": 0.11}, "r²SCAN+rVV10": {"zero-point_energy_above_the_free_gas's_eV": 0.04, "gas's_wavenumbers_per_cm": [130, 210, 290], "nearest_contacts_Å": "He···O 2.65, He···O 2.67, He···O 2.68, He···O 2.70, He···O 2.71, He···O 2.86", "gas's_Bader_charge": -0.02, "from_its_centre_to_the_untouched_film's_nearest_atom_Å": 2.5, "film's_largest_move_Å": "O 0.65", "film's_strain_energy_eV": 0.01, "film's_bonds_changed": {"made": {"Al–O": 1}}, "film's_atoms_within_4_Å_of_that_centre": "O 0.18 2.48 -0.91; O 1.18 -0.01 2.40; O -2.31 -0.74 -1.15; O -0.13 -2.14 1.64; O 1.40 0.56 -2.26; O 2.21 -1.70 0.61; Si 1.35 -1.51 2.01; O -2.18 2.03 0.13; Si 0.45 1.87 -2.35; Al -1.63 -0.44 -2.66; O -2.23 0.04 2.43; O -1.02 1.31 -2.85; Si -1.11 3.16 -0.20; Al -1.80 -1.75 2.35; O 1.85 -2.23 -2.07; Si 2.08 -2.83 -0.63; Al -3.03 1.29 1.41; O -0.30 -1.18 -3.54; O -0.35 2.22 3.06; Al 1.58 -1.02 -3.30; Al 3.22 0.83 -1.98; Al -3.43 -1.79 -0.41; Al 0.70 0.98 3.70; O 3.93 -0.01 -0.61"}}}, "notes_on_the_results": {"doubts": ["At cell 5's lowest site, the film has settled 0.06 eV below its first form, even with the gas taken out, so that energy counts from the settled film."]}, "run_times": ["r²SCAN+rVV10 relaxation and vibrations of the free gas, in VASP (1 atoms): 45 s on 16 vCPUs (AMD EPYC).", "single points in r²SCAN+rVV10, then rev-vdW-DF2, then r²SCAN, then PBE0-D3(BJ), in VASP, 17 runs (1 to 113 atoms): 185 to 1,794 s each on 16 vCPUs (AMD EPYC, Intel Xeon).", "r²SCAN+rVV10 relaxation of the film alone, in VASP, 10 runs (112 atoms): 148 to 469 s each on 16 vCPUs (AMD EPYC, Intel Xeon).", "the search for sites and paths with the learned potential PET-MAD-S 1.6, 5 runs (113 atoms): 1,253 to 2,364 s each on 16 vCPUs (AMD EPYC, Intel Xeon).", "r²SCAN+rVV10 relaxation of the gas at a site, in VASP, 20 runs (113 atoms): 126 to 369 s each on 16 vCPUs (AMD EPYC, Intel Xeon).", "r²SCAN+rVV10 search for the saddle at a top, in VASP, 13 runs (113 atoms): 207 to 573 s each on 16 vCPUs (AMD EPYC, Intel Xeon).", "r²SCAN+rVV10 relaxations from both sides of the highest top, in VASP, 5 runs (113 atoms): 798 to 1,201 s each on 16 vCPUs (AMD EPYC, Intel Xeon).", "single points in r²SCAN+rVV10, in VASP, 10 runs (112 atoms): 198 to 310 s each on 16 vCPUs (AMD EPYC, Intel Xeon).", "r²SCAN+rVV10 vibrations of the gas in the held film, in VASP, 10 runs (113 atoms): 266 to 419 s each on 16 vCPUs (AMD EPYC, Intel Xeon)."]}